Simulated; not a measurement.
{"formula": "Rh5ZnIn4", "space_group": "P4/mmm", "property": "orbital make-up of the electronic states", "method": {"name": "r²SCAN, with Löwdin's projections of the states", "program": "our DFT code", "known_error": "In our tests on 61 crystals, our DFT code and VASP agreed within 0.05 eV on a centre and 1 point on a share nine times in ten, but another choice of orbitals often changes a share by 10 to 60% of itself, and typically moves a centre by 0.1 eV, or by 0.3 for an early metal's d and 0.7 for a metal's p."}, "notes": ["Our DFT code projects the states on free atoms' orbitals, made orthogonal by Löwdin's method, and our own script averages over energy, so counts and shares are approximate.", "A shell's centre is the mean energy of the middle 80% of its filled states, over all its element's atoms, and its marks are the means around their 10% and 90% points. Its count includes its share of the bonds, so a formally empty shell has one too.", "In our tests against measurement (in arXiv:1505.05245 and arXiv:2007.11150), r²SCAN put the d states of Zn and Cd 1.6 to 3.2 eV too high.", "Energies are from the Fermi level, and states are counted down to −12 eV, or −17 for Zn 3d, In 5s and In 5p. A shell may have gaps between its marks, so its centre is a mean and needn't be a level. Weight in a distant band can pull a mark far out, and the centre too.", "Densities of states are of both spins, and are converged to about 5%, except beside narrow peaks and in dips. Those at the Fermi level are averaged over about 0.1 eV, so beside a steep edge they take in its tail.", "The rest of the states lies in shells that aren't named, such as most elements' outer s, or in no orbital, as between the atoms. Most metals' empty p shells aren't projected on, so their neighbours' counts and shares take in part of that weight.", "These states are calculated without spin–orbit coupling, which would split In 5p."], "caution": "The crystal's structure or ground state is in some doubt; see the notes after the results.", "structure": {"cell": {"a": 3.168, "c": 15.749}, "sites": [["Rh", "1a", 0, 0, 0], ["Rh", "2g", 0, 0, 0.2048], ["Rh", "2g", 0, 0, 0.4093], ["Zn", "1d", 0.5, 0.5, 0.5], ["In", "2h", 0.5, 0.5, 0.1032], ["In", "2h", 0.5, 0.5, 0.3101]], "relaxed_in": "r²SCAN", "starting_structure": "a guess, made by putting other elements into a known structure and scaling its cell"}, "values": {"filled_shells": {"Rh 4d": {"electrons_per_atom": 8.5, "centre_eV": -2.49, "lower_mark_eV": -4.6, "upper_mark_eV": -1.1}, "Zn 3d": {"electrons_per_atom": 10.0, "centre_eV": -7.07, "lower_mark_eV": -7.3, "upper_mark_eV": -6.4}, "In 5s": {"electrons_per_atom": 1.0, "centre_eV": -7.04, "lower_mark_eV": -9.3, "upper_mark_eV": -4.3}, "In 5p": {"electrons_per_atom": 2.0, "centre_eV": -4.27, "lower_mark_eV": -7.9, "upper_mark_eV": -1.6}}, "states_at_the_fermi_level_per_eV_per_atom": 0.24, "mean_states_per_eV_per_atom_in_ranges_from_the_fermi_level": {"−1.5 to 0 eV": 0.64, "−0.3 to 0 eV": 0.24, "0 to 0.3 eV": 0.44, "0 to 1.5 eV": 0.41}, "shares_at_the_fermi_level_percent": {"Rh 4d": 66, "In 5p": 23, "In 5s": 2, "the rest": 9}, "states_at_the_fermi_level_per_eV_per_atom_of_its_element": {"Rh 4d": 0.31, "Zn 3d": 0.009, "In 5s": 0.011, "In 5p": 0.14}}, "ground_state": {"method": "r²SCAN", "program": "our DFT code", "energy_above_hull_meV_per_atom": 4, "magnetic_order": "none"}, "notes_on_the_results": {"notes": ["Within 1.5 eV of the Fermi level the density of states, per eV and atom and averaged over about 0.1 eV, is highest (1.46) at the lower end of that range. Within 1.5 eV of the Fermi level it is lowest (0.22) at −0.05 eV.", "The remaining notes are on the crystal's structure and ground state.", "The crystal's relaxation moved far from the starting structure."]}, "run_times": {"this_property": ["Our DFT code, r²SCAN single point with density of states (10 atoms, 363 k-points, 2,205-point k-mesh for the density of states): 24 s on 16 vCPUs (Intel Xeon)."]}}